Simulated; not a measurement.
{"formula": "ZrPdAl2", "space_group": "P4/mmm", "property": "plasma frequency and Fermi velocity", "method": {"name": "r²SCAN", "program": "The DFT code and BoltzTraP2 26.3.1", "known_error": "In our tests on 28 metals, its plasma frequencies missed the measured ones by 13% in the median and were mostly too high, most of all in the magnets Fe and FeSn, at 1.7 and 2.6 times the measured."}, "notes": ["BoltzTraP2 interpolated the bands from 288 irreducible k-points. The sums over the Fermi surface are at 300 K, without spin–orbit coupling. The plasma frequency is Drude's, unscreened. All electrons are taken to have one mean free path λ, which isn't calculated. Correlations that make electrons heavier are left out."], "values": {"plasma_frequency_eV": 4.8, "rms_fermi_velocity_1e5_m_per_s": 6.98, "resistivity_times_mean_free_path_1e-16_ohm_m2": 15.5, "lowest_plasma_frequency_eV": 4.73, "highest_plasma_frequency_eV": 4.92, "resistivity_times_mean_free_path_along_best_axis_1e-16_ohm_m2": 15.1, "resistivity_times_mean_free_path_along_worst_axis_1e-16_ohm_m2": 16.3}, "structure": {"cell": {"a": 3.058, "c": 7.101}, "sites": [["Zr", "1a", 0, 0, 0], ["Pd", "1b", 0, 0, 0.5], ["Al", "2h", 0.5, 0.5, 0.2884]], "relaxed_in": "r²SCAN", "starting_structure": "a calculated one from the Alexandria database"}, "ground_state": {"method": "r²SCAN", "program": "dft", "energy_above_hull_meV_per_atom": 66, "magnetic_order": "none"}, "notes_on_the_results": {"notes": ["The plasma frequency is 4.73 eV in the ab plane and 4.92 along c, with a root mean square of 4.80. On their own k-mesh, these sums have 0.30 states per eV and atom at the Fermi level.", "The resistivity times λ is 15.1 × 10⁻¹⁶ Ω m² in the ab plane and 16.3 along c, with a harmonic mean of 15.5.", "The remaining notes are on the crystal's structure and ground state.", "Another structure of this formula, one from Alexandria in space group Cmcm, lies 31 meV per atom below the crystal."]}, "run_times": {"this_property": ["r²SCAN single point with band energies, 3 runs (4 atoms, 648 k-points): from 6 s (bands at 126 k-points) to 7 s (bands at 320 k-points) on 4 vCPUs (Intel Xeon), summing to 20 s.", "BoltzTraP2, band interpolation and Boltzmann transport, 2 runs (4 atoms, 3 bands): 7 s (126 irreducible k-points) and 7 s (288 irreducible k-points) on 4 vCPUs (AMD EPYC).", "Together these used 2.3 vCPU-minutes."]}}